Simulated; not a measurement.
{"formula": "Ca2MnCu3Ge4", "space_group": "P-4m2", "property": "magnetic ground state among collinear orders", "method": {"name": "r²SCAN", "program": "dft", "known_error": "On metals of V to Ni other than oxides and halides in our tests, it told rightly whether a magnet has a net moment or is an antiferromagnet in 82 of 96, made strong magnets' net moments 14% too large on average, and gave moments to 13 of 22 that have no magnetic order. Its competing phases and elements may have used any of our builds. Put on one zero, their energies agreed within 0.13 meV per atom in nine of ten, but about one magnetic run in fifty ended in another state."}, "notes": ["The moments are spins alone, and a site's is that within a sphere whose radius is about 0.4 of its atom's shortest bond.", "A label such as Cu1 counts that element's sites, in the structure's order.", "The polarisation is averaged over about 0.1 eV.", "Moments that are too large can reverse the polarisation's sign, as they do in iron.", "In our tests r²SCAN made most magnetic metals' net moments too large, a few by over half. A weak moment can be several times too large, and even a large one may not be real."], "caution": "Some of these results are doubtful; see the notes after them.", "values": {"magnetic_order": "ferromagnetic", "kind_of_order_is_decided_in_this_method": false, "net_moment_μB_per_formula_unit": 3.25, "magnetisation_T": 0.22, "site_moments_μB": {"Mn": 3.59, "Cu1": -0.04, "Ge3": -0.12}, "spin_polarisation_at_fermi_level_percent": 22, "list_of_orders": [{"order": "parallel spins", "energy_meV_per_magnetic_atom": 0}, {"order": "spins opposed in none of the Mn–Mn pairs at 4.11 Å and half at 10.43 Å", "energy_meV_per_magnetic_atom": 11.7}, {"order": "spins opposed in none of the Mn–Mn pairs at 4.11 Å and all at 10.43 Å", "energy_meV_per_magnetic_atom": 34}, {"order": "spins opposed in half of the Mn–Mn pairs at 4.11 Å and none at 10.43 Å", "energy_meV_per_magnetic_atom": 107}, {"order": "spins opposed in all of the Mn–Mn pairs at 4.11 Å and none at 10.43 Å", "energy_meV_per_magnetic_atom": 207}]}, "structure": {"cell": {"a": 4.099, "c": 10.491}, "sites": [["Ca", "2g", 0, 0.5, 0.2517], ["Mn", "1a", 0, 0, 0], ["Cu", "1b", 0.5, 0.5, 0], ["Cu", "2g", 0, 0.5, 0.6337], ["Ge", "1c", 0.5, 0.5, 0.5], ["Ge", "1d", 0, 0, 0.5], ["Ge", "2g", 0, 0.5, 0.8637]], "relaxed_in": "r²SCAN", "starting_structure": "a calculated one from the Alexandria database"}, "ground_state": {"method": "r²SCAN", "program": "dft", "energy_above_hull_meV_per_atom": 39}, "notes_on_the_results": {"notes": ["By their coarse meshes of k-points, the list's energies can be several meV off.", "The magnetic order is undecided, since the lowest states are too close to rank with confidence. One of them has opposed spins and no net moment, and the values are for another.", "This is the lowest state found from seven collinear starts. The list's distances and energies, per Mn, are from rougher runs with fewer k-points, on the structure relaxed from parallel spins. With the two compared states relaxed and with the full k-points, the best other state (spins opposed in none of the pairs at 4.11 Å and all at 10.43 Å) lies 3.2 meV per Mn higher. The list leaves out further states, from +114 up."]}}